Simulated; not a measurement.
{"formula": "K3AcPu2O9", "space_group": "C2", "property": "magnetic ground state among collinear orders", "method": {"name": "r²SCAN+U (U = 1 eV on Pu)", "program": "dft", "known_error": "Our tests don't give its error for the magnetic order of a compound of Np or Pu, and it can choose the wrong order, or give one to a crystal that really has none."}, "notes": ["The moments are spins alone, and a site's is that within a sphere whose radius is about 0.4 of its atom's shortest bond.", "A label such as O5 counts that element's sites, in the structure's order.", "The values with spin–orbit coupling rest on a further run, with no atom moved and the spins started along c. All the others leave it out. A small change in an actinide's spin doesn't show that the coupling matters little.", "The moments on plutonium are the spins alone, without the orbital moment, which opposes the spin and is usually as large or larger. The real moments on plutonium, and their order, may be quite different, or they may vanish.", "With spin–orbit coupling a gap in r²SCAN+U is usually too narrow, so it needn't be nearer the real one than the gap without."], "caution": "Some of these results are doubtful; see the notes after them.", "values": {"magnetic_order": "antiferromagnetic", "kind_of_order_is_decided_in_this_method": true, "net_moment_μB_per_formula_unit": 0.0, "site_moments_μB": {"Pu": [2.03, -2.03], "O5": [0.09, -0.09], "O3": [0.12, -0.12], "O2": [0.03, -0.03], "O4": [0.1, -0.1]}, "with_spin_orbit": {"sizes_of_spin_moments_μB": {"Pu": 1.84}}, "without_it_on_the_same_k_points": {"sizes_of_spin_moments_μB": {"Pu": 2.03}}, "list_of_orders": [{"order": "the ground state's order (spins opposed in all of the Pu–Pu pairs at 4.26 Å, all at 4.30 Å and all at 6.31 Å)", "energy_meV_per_magnetic_atom": -10.4}, {"order": "spins opposed in all of the Pu–Pu pairs at 4.26 Å, all at 4.30 Å and none at 6.31 Å", "energy_meV_per_magnetic_atom": -8.8}, {"order": "spins opposed in all of the Pu–Pu pairs at 4.26 Å, none at 4.30 Å and all at 6.31 Å", "energy_meV_per_magnetic_atom": -8.5}, {"order": "spins opposed in all of the Pu–Pu pairs at 4.26 Å, none at 4.30 Å and none at 6.31 Å", "energy_meV_per_magnetic_atom": -6.6}, {"order": "parallel spins", "energy_meV_per_magnetic_atom": 0}]}, "structure": {"cell": {"a": 10.702, "b": 6.245, "c": 7.579, "beta": 90.04}, "sites": [["K", "2a", 0, 0, 0], ["K", "4c", 0.1632, 0.4992, 0.3299], ["Ac", "2b", 0, 0.0024, 0.5], ["Pu", "4c", 0.1659, 0.5064, 0.8447], ["O", "2a", 0, 0.4616, 0], ["O", "4c", 0.0835, 0.7582, 0.7086], ["O", "4c", 0.0976, 0.3079, 0.6747], ["O", "4c", 0.1782, 0.0401, 0.3018], ["O", "4c", 0.2376, 0.7064, 0.0188]], "relaxed_in": "r²SCAN+U (U = 1 eV on Pu)", "starting_structure": "a calculated one from the Alexandria database"}, "ground_state": {"method": "r²SCAN+U", "program": "dft", "energy_above_hull_meV_per_atom": 71}, "notes_on_the_results": {"notes": ["By their coarse meshes of k-points, the list's energies can be several meV off.", "The crystal's relaxation began in space group P-3m1 with 15 atoms in the primitive cell, and didn't keep that symmetry.", "Spins are opposed in all of the Pu–Pu pairs at 4.26 Å and in all at 4.30 Å. The spins form alternating (001) layers, 2.4 to 5.2 Å apart. The pairs that O bridges at over 140° are Pu–O–Pu at 4.26 Å (165°) and 4.30 Å (164°), all opposed.", "This is the lowest state found from ten collinear starts. The list's distances and energies, per Pu, are from rougher runs with fewer k-points, on the structure relaxed from parallel spins. With the full k-points, and relaxed only where that promised a gain, this state lies 10.4 meV per Pu below parallel spins. Relaxing this order promised next to no gain, so its structure is the one to which the parallel start relaxed. The list leaves out further states, from −2.7 up.", "The electrons with a U may settle in several states, and this is the lowest that a search found in this cell. The orbitals with a U have less symmetry than the starting structure, and the atoms were free to follow. An order of f orbitals can distort a crystal far more here than it really does. A run that starts from free atoms' orbitals, with high parallel spins, ends instead in a metal. That lies 28 meV per atom above the lowest state that a search of the orbitals finds, with both on a starting guess that a learned potential had relaxed and DFT hadn't."]}}